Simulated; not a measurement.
{"formula": "RaRu2O6", "space_group": "P-31m", "property": "refractive index and optical absorption", "method": {"name": "r²SCAN by independent particles, moved to HSE06's gap, without excitons, local fields, phonons or spin–orbit coupling", "program": "dft", "known_error": "We have no test on magnets, and in our tests on 54 other crystals with direct gaps over 1.2 eV, it missed the refractive index measured below the gap by 3% on average."}, "notes": ["Spin–orbit coupling, which is left out, may change the gap and this spectrum.", "The onsets share the error of HSE06's gap. In our one test on a magnet of a 4d or 5d metal HSE06's gap was about 2 eV wider than the measured one, and in 44 magnetic insulators of 3d metals it missed by 0.7 eV on average.", "Coordinates of k are in the reciprocal axes of the conventional cell.", "The remaining notes are on the crystal's structure and ground state.", "Nearly all the compounds of Ra from which the hull is built are copies of like elements' compounds, so a missing competing phase is likelier than usual.", "The magnetic orders were compared without spin–orbit coupling, which is strong on Ru, and can change which is lowest.", "r²SCAN can choose the wrong magnetic order, or give one to a crystal that really has none."], "caution": "Some of these results are doubtful; see the notes after them.", "values": {"refractive_index_at_long_wavelengths": 2.5, "electronic_permittivity": 6.25, "refractive_index_at_589_nm": 2.89, "refractive_index_at_589_nm_by_polarisation": {"across c": 3.12, "along c": 2.38}, "birefringence_at_long_wavelengths": 0.46, "birefringence_at_589_nm": 0.734, "abbe_number": null, "onset_of_direct_absorption_at_1_per_μm_eV": 2.32, "onset_above_band_gap_eV": 0.16, "onset_of_direct_absorption_at_10_per_μm_eV": 2.72, "direct_absorption_at_589_nm_per_μm": 0, "efficiency_of_an_ideal_solar_cell_0.5_μm_thick_by_direct_absorption_percent": 14.4}, "structure": {"cell": {"a": 5.262, "c": 5.813}, "sites": [["Ra", "1a", 0, 0, 0], ["Ru", "2d", "1/3", "2/3", 0.5], ["O", "6k", 0.3873, 0, 0.3176]], "relaxed_in": "r²SCAN", "starting_structure": "a guess, made by putting other elements into another crystal's structure, with its cell estimated from like compounds, by learned potentials and a fit to DFT's volumes"}, "ground_state": {"method": "r²SCAN", "program": "dft", "energy_above_hull_meV_per_atom": 0, "magnetic_order": "antiferromagnetic", "kind_of_order_is_decided_in_this_method": false}, "notes_on_the_results": {"notes": ["Every transition is moved up by 1.29 eV, which makes the least direct gap 2.26 eV, as in HSE06. The band gap in HSE06 is 2.17 eV, and without phonons nothing is absorbed between the two.", "The transition across r²SCAN's least direct gap, at a point near k = (0.34, 0.33, 0.04), is weak: its Kane energy 2|p|²/m is 0.02 eV, as a mean over polarisations (0.00 across c and 0.07 along c). No transition at that point up to 3.0 eV higher has a mean Kane energy of 1 eV.", "Some polarisation reaches 1 per μm at 2.26 eV, and at 2.58 eV all of them do, a spread of 0.32 eV. By axis, it is first reached at 2.58 eV across c and 2.26 eV along c.", "Up to 9 eV, the mean ε₂, smoothed by 0.1 eV, has peaks of 17 at 3.0 eV, 5.1 at 4.8 eV, 5.5 at 6.8 eV and 7.5 at 8.1 eV.", "The mean index rises by 0.6328 from 656 to 486 nm, for an Abbe number of 3.0, which doesn't count, since the crystal absorbs at or near those wavelengths.", "Sunlight (AM1.5G) offers 11.2 mA/cm² above the band gap of 2.17 eV, of which a film 500 nm thick on a mirror, with no reflection at its front, absorbs 8.4 by direct transitions. With only the radiative loss of a perfect absorber with that gap, a film's efficiency would be 14.4%. That is as uncertain as the absorption near the edge.", "The shift exceeds the gap that it corrects, so the strength of the absorption near the edge is uncertain. Where that absorption is strong, the index is uncertain too, even at long wavelengths. In a magnet one shift for all transitions is crude, and those within an ion's own shell, which colour many such crystals, are missing.", "The remaining notes are on the crystal's structure and ground state.", "The magnetic order is undecided, since the states that were compared may fill their orbitals differently.", "Without a U, the gap in r²SCAN of a compound with moments on an open d shell can be several times too narrow."]}, "run_times": {"this_property": ["HSE06 single point with band energies (9 atoms, 48 k-points, bands at 6 k-points, spin-polarised): 40 s on 16 vCPUs (AMD EPYC).", "r²SCAN single point with independent-particle optics, 2 runs (9 atoms, 256 k-points, spin-polarised): 32 s (1 k-point for the optics, 28 empty bands) and 8.1 min (45 empty bands, k·p interpolation between the k-points) on 16 vCPUs.", "Together these used 2.5 vCPU-hours."]}}